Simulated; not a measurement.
{"formula": "K3Ag2MgF9", "space_group": "P4/mmm", "property": "plasma frequency and Fermi velocity", "method": {"name": "r²SCAN", "program": "The DFT code and BoltzTraP2 26.3.1", "known_error": "In our tests on 28 metals, its plasma frequencies missed the measured ones by 13% in the median and were mostly too high, most of all in the magnets Fe and FeSn, at 1.7 and 2.6 times the measured."}, "notes": ["BoltzTraP2 interpolated the bands from 234 irreducible k-points. The sums over the Fermi surface are at 300 K, without spin–orbit coupling. The plasma frequency is Drude's, unscreened. All electrons are taken to have one mean free path λ, which isn't calculated. Correlations that make electrons heavier are left out."], "caution": "Some of these results are doubtful; see the notes after them.", "structure": {"cell": {"a": 4.194, "c": 12.849}, "sites": [["K", "1a", 0, 0, 0], ["K", "2g", 0, 0, 0.3458], ["Ag", "2h", 0.5, 0.5, 0.1729], ["Mg", "1d", 0.5, 0.5, 0.5], ["F", "1c", 0.5, 0.5, 0], ["F", "2e", 0, 0.5, 0.5], ["F", "2h", 0.5, 0.5, 0.35], ["F", "4i", 0, 0.5, 0.1704]], "relaxed_in": "r²SCAN", "starting_structure": "a calculated one, made by putting other elements into a structure from the Materials Project or the Crystallography Open Database and relaxing it with the learned potential PET-OMat"}, "values": {"plasma_frequency_eV": 2.35, "rms_fermi_velocity_1e5_m_per_s": 3.87, "resistivity_times_mean_free_path_1e-16_ohm_m2": 38.3, "lowest_plasma_frequency_eV": 0.08, "highest_plasma_frequency_eV": 2.88, "resistivity_times_mean_free_path_along_best_axis_1e-16_ohm_m2": 25.5, "resistivity_times_mean_free_path_along_worst_axis_1e-16_ohm_m2": null}, "ground_state": {"method": "r²SCAN", "program": "dft", "energy_above_hull_meV_per_atom": 29, "magnetic_order": "none"}, "notes_on_the_results": {"notes": ["The plasma frequency is 2.88 eV in the ab plane and 0.08 along c, with a root mean square of 2.35. On their own k-mesh, these sums have 0.21 states per eV and atom at the Fermi level.", "The resistivity times λ is 25.5 × 10⁻¹⁶ Ω m² in the ab plane and 32000 along c, with a harmonic mean of 38.3. A product of over 999 isn't given as a value, since it is only rough, and the k-mesh's noise can make it far too low.", "A plasma frequency under 0.2 eV may be mostly the k-mesh's noise.", "The remaining notes are on the crystal's structure and ground state.", "The ground state's Fermi level lies about 1.1 eV below a gap of about 2.8 eV, with 2 holes between them for every 15 atoms.", "By the formula's charges, there are holes on its Ag or its anions, which r²SCAN may spread too far. So the real crystal may have moments or a gap, as most other salts with such holes do in our calculations."]}, "run_times": {"this_property": ["r²SCAN single point with band energies, 5 runs (15 atoms, 196 k-points): from 10 s (bands at 45 k-points) to 33 s (bands at 320 k-points) on 16 vCPUs (Intel Xeon), summing to 1.8 min.", "BoltzTraP2, band interpolation and Boltzmann transport, 3 runs (15 atoms, 3 bands): from 2 s (45 irreducible k-points) to 2 s (234 irreducible k-points) on 4 vCPUs (AMD EPYC), summing to 6 s.", "Together these used 29 vCPU-minutes."]}}